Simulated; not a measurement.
{"film": "amorphous In–Ga oxide (In:Ga = 1:1)", "defect": "two H in an oxygen vacancy", "method": "Plane-wave PAW DFT in VASP 6.6.1, with the potentials In_d, Ga_d_GW, Zn, O and H, at 450 eV, in a periodic amorphous cell of about 72 metal atoms, made self-consistent at the one k-point (¼, ¼, ¼). Each run begins with a rough one in PBEsol, which in a charged cell gives a BRMIX warning, as it starts from neutral atoms. Every run is a single point at a structure that r²SCAN relaxed in our DFT code, in a cell that a learned potential had quenched. A defect's structure is a minimum from a search about one site. It needn't be the lowest there, nor its charge the stable one. The cell has one defect for about 100 O, and a uniform background cancels any charge. Its O are matched to the perfect film's by the least movement, which also names any vacant site, and a distance from the defect is from the nearest of that site and its H. r²SCAN and LAK are meta-GGAs, and HSE06 is a screened hybrid. A shift is a core electron's binding energy, as XPS sees it, less its element's mean in the perfect cell. An initial-state shift has no hole, and is that of the depth of r²SCAN's 1s level, for the metals too. A shift with the hole comes from the cost in total energy of taking an electron from one atom's O 1s, In 3d, Ga 2p or Zn 2p shell and out of the cell, while the valence electrons relax, without spin, and the atoms and the other core electrons are held. That cost less the 1s level's depth is set against its mean over eight O, or two atoms of that metal, drawn at random from the perfect cell, and the difference is added to the initial-state shift. A defect's cell is aligned with the perfect one on the levels of the half of the atoms that lie furthest from the defect. The atoms described are any hydroxyl's O, the nearest metal to any H on metal and, where electrons are trapped, the nearby metal or pair of metals whose spheres gain most s electrons in r²SCAN. Beside an H, those must also match the metals that hold the electrons in our DFT code. If that leaves no O or no metal, the most changed one is added, which is that within 4 Å whose 1s level the defect moves most, up or down. In, Ga and Zn count as bonded to O within 2.65, 2.35 and 2.5 Å, and to H within 2.45, 2.2 and 2.25, and H to O within 1.3.", "film's_making": "The film is modelled by 8 cubic, periodic and stoichiometric cells of 180 atoms, with no surface and no hydrogen of their own. A learned potential cooled each from a melt, at 10 K/ps from 1,900 to 700 K, at no pressure. r²SCAN relaxed the cells to zero pressure, though a cube keeps a shear stress of about 1 GPa, and aged them: it put a vacancy (neutral, and +2) or a proton at each O, or a hydride beside each metal atom, relaxed, undid that and relaxed again, and kept any form that was over 0.04 eV lower with no O–O or metal–metal bond. A wider search can still find lower ones. A sputtered or ALD film isn't made so, and its structure may differ.", "known_errors": "An initial-state shift can have the wrong sign beside a defect: in our first 450 or so defects, r²SCAN's hole added 0.4 to 1.0 eV at a hydroxyl, and took 0.3 to 1.0 eV from a metal with trapped electrons, 0.2 ± 0.1 from a hydride's metal and 0.1 ± 0.2 from an O beside a vacancy. Beside a charged defect that was alone, with no free carriers, the shifts would be roughly 0.2 eV higher for each positive charge and lower for each negative one, which can be 100% of them, and that isn't added. The few drawn atoms leave the zero of the shifts with a hole unsure by about 0.04 eV, or 8% of a shift of 0.5 eV. In five defects' cells, a cutoff of 600 eV or four k-points moved r²SCAN's shifts by at most 0.01 eV, or 2% of their mean size. Between gases, such shifts were within about 5% of those of PySCF with all electrons, though each metal had only two or three gases. No larger cell was tried, and no second code has repeated a film.", "lab_check": "Against hydroxyls' measured O 1s shifts in eight crystalline hydroxides and oxyhydroxides, r²SCAN's were 14% (0.16 eV) off on average, mostly too small, which passes our bar of 25%. LAK's and HSE06's were 12% off. In amorphous InGaZnO₄, ZnGa₂O₄ and ZnAl₂O₄, seven separations of O 1s from a metal's line, less the same in that metal's own oxide, were 92% (0.23 eV) off in r²SCAN, which misses that bar, though the sources themselves scatter by 0.1 to 0.3 eV. The shifts of metal–metal bonds in GaSe and InSe had the right sign and were 33% too small, but are too few for a test. No shift at a vacancy or a hydride was checked.", "series": "XPS shifts: pairs of H in oxygen vacancies in amorphous In–Ga oxide (In:Ga = 1:1)", "cell": {"name": "cell 3, site 111", "atoms_with_no_defect": "In36 Ga36 O108", "side_Å": 13.2, "film's_density_g/cm³": 6.02}, "charge": "+2", "hydrogen_is": "one H on metal and a hydroxyl", "metals_about_the_vacant_site_in_the_perfect_film": "InGa2", "atoms_within_4_Å_of_the_defect_or_described_below,_by_their_numbers_in_this_cell,_xyz_in_Å": "the vacant site: 0.15 0.16 0.33; H 179: 0.00 0.00 0.00; H 180: 2.19 -0.13 1.39; O 164: 2.43 0.80 1.27; Ga 54: 0.49 0.59 -1.51; Ga 66: -0.48 -1.45 0.79; O 83: 0.94 -2.05 1.75; In 13: -1.08 1.34 2.01; Ga 44: 3.41 1.07 -0.33; O 165: -1.21 -0.70 2.36; O 131: 2.26 -0.01 -1.43; O 113: -2.50 0.99 0.44; O 146: 4.65 -0.20 0.13; O 79: -1.46 -2.33 -0.42; O 130: 3.55 -1.91 3.08; O 173: -0.73 0.12 -2.74; In 14: 2.42 2.21 3.06; In 21: 4.96 -0.44 2.26; O 167: 0.94 2.36 -1.57; O 94: 0.50 1.57 3.27; O 90: 3.81 0.74 3.86; O 152: -1.10 3.16 0.79; In 11: 2.45 -3.54 2.13; In 29: 2.72 -0.78 4.79; O 166: 3.26 -3.20 0.05; O 75: 2.32 3.40 1.30; In 31: 2.88 -1.93 -1.59; Ga 59: 0.14 -2.28 3.45; In 10: 0.87 3.82 -0.12; Ga 39: -3.77 -0.30 0.15; O 169: 1.21 -3.19 -1.68; Ga 52: -2.77 2.75 -0.16; O 84: 0.67 -1.22 4.87", "atoms": [{"line": "O 1s of atom 164", "is": "a hydroxyl's O", "neighbours_(and_how_many_O_each_metal_has)": "Ga at 1.89 Å (4 O), In at 2.28 Å (6 O); H at 0.971 Å", "from_the_defect_Å": 0.97, "in_the_perfect_film": "Ga at 1.86 Å (4 O), In at 2.23 Å (6 O), In at 2.31 Å (5 O), In at 2.31 Å (6 O)", "moved_from_there_Å": 1.6, "initial-state_shift_in_r²SCAN_eV": 0.59, "of_which_the_change_from_the_perfect_film_eV": 0.4, "shift_with_the_hole_eV": {"r²SCAN": 1.39, "LAK": 1.54, "HSE06": 1.39}}, {"line": "Ga 2p of atom 54", "is": "the nearest metal to an H on metal", "neighbours": "O at 1.80, 1.83 and 1.86 Å; H at 1.70 Å; nearest metal Ga at 3.18 Å", "from_the_defect_Å": 1.7, "in_the_perfect_film": "O at 1.83, 1.84, 1.84 and 1.89 Å; nearest metal Ga at 3.15 Å", "moved_from_there_Å": 0.29, "initial-state_shift_in_r²SCAN_eV": 0.95, "of_which_the_change_from_the_perfect_film_eV": 0.93, "shift_with_the_hole_eV": {"r²SCAN": 0.78, "LAK": 0.77, "HSE06": 0.84}}], "other_atoms_within_4_Å": {"columns": "the atom (and its neighbours), its distance from the defect in Å, its initial-state shift in r²SCAN, and the change in that from the perfect film, in eV", "rows": ["Ga 66 (3 O and 1 H, was 4 O) 1.72 1.07 0.83", "O 83 (InGa2) 2.31 0.46 0.66", "In 13 (5 O, was 6 O) 2.39 0.14 0.46", "Ga 44 (4 O) 2.42 0.49 0.43", "O 165 (InGa2, was InGa3) 2.58 0.58 0.30", "O 131 (InGa2) 2.67 0.94 0.49", "O 113 (InGa2) 2.73 0.33 0.38", "O 146 (In2Ga) 2.76 0.16 0.16", "O 79 (InGa2) 2.79 0.46 0.32", "O 130 (In4) 2.80 0.03 0.30", "O 173 (In2Ga) 2.84 0.36 0.31", "In 14 (6 O) 2.89 -0.43 -0.11", "In 21 (6 O) 2.91 0.17 0.13", "O 167 (In2Ga) 2.99 0.48 0.63", "O 94 (In3) 3.05 -0.43 -0.06", "O 90 (In3Ga) 3.07 0.08 -0.04", "O 152 (In3Ga) 3.28 0.99 0.19", "In 11 (6 O) 3.50 -0.26 0.01", "In 29 (5 O) 3.50 0.54 0.29", "O 166 (In2Ga2, was InGa2) 3.51 0.53 0.51", "O 75 (In3, was In4Ga) 3.53 -0.40 -0.07", "In 31 (4 O, was 5 O) 3.55 0.55 0.21", "Ga 59 (4 O, was 5 O) 3.62 0.22 0.40", "In 10 (5 O) 3.76 0.49 0.06", "Ga 39 (4 O) 3.79 0.12 0.08", "O 169 (In2Ga) 3.80 0.31 0.17", "Ga 52 (4 O) 3.91 0.15 -0.02", "O 84 (InGa2) 3.95 0.78 0.45"]}, "initial-state_shifts_in_r²SCAN_of_the_cell's_106_O_other_than_a_hydroxyl's": {"mean_change_from_the_perfect_film_of_the_16_within_4_Å_eV": 0.29, "greatest_eV": {"here": 0.99, "at_the_same_sites_in_the_perfect_film": 0.81}, "number_over_+0.8_eV": {"here": 3, "at_the_same_sites_in_the_perfect_film": 1}}, "rough_addition_to_the_shifts_beside_the_defect_if_it_were_alone,_with_no_background_or_free_carriers,_as_a_point_charge_in_the_film's_calculated_static_permittivity_eV": 0.4, "mean_seconds_for_one_hole_on_16_vCPUs,_with_the_last_two_starting_from_r²SCAN's_orbitals": {"the start in PBEsol": 240, "r²SCAN": 428, "LAK": 471, "HSE06": 2648}, "run_times": ["r²SCAN ground state, with core levels and field gradients, in VASP, 2 runs (180 to 181 atoms): 501 to 985 s each on 16 vCPUs (Intel Xeon).", "single points with a core hole in r²SCAN, then LAK, then HSE06, in VASP, 2 runs (181 atoms): 3,418 to 4,157 s each on 16 vCPUs (Intel Xeon).", "LAK ground state, with core levels and field gradients, in VASP (181 atoms): 718 s on 16 vCPUs (AMD EPYC).", "HSE06 ground state, with core levels and field gradients, in VASP (181 atoms): 3,084 s on 16 vCPUs (Intel Xeon)."]}